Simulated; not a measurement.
{"formula": "Sb3AsS6", "space_group": "Cmc2_1", "property": "piezoelectric response", "method": {"name": "r²SCAN+rVV10, from the Berry phases and stresses of strained cells, the Born charges and the vibrations at Γ, at 0 K, with the response to a field in r²SCAN", "program": "dft", "known_error": "In our tests of r²SCAN on three crystals like wurtzite, d₃₃ was 2 to 20% from the measured one, and a soft crystal's coefficients, or those whose electrons' and atoms' parts largely cancel, can be much further off."}, "notes": ["The values leave out spin–orbit coupling.", "The remaining notes are on the crystal's structure and ground state.", "The gap in r²SCAN+rVV10 is typically 20 to 30% too narrow, by our tests."], "caution": "Some of these results are doubtful; see the notes after them.", "structure": {"cell": {"a": 10.45, "b": 15.54, "c": 6.658}, "sites": [["Sb", "4a", 0, 0.1093, 0], ["Sb", "8b", 0.1907, 0.3799, 0.103], ["As", "4a", 0, 0.3273, 0.529], ["S", "4a", 0, 0.2544, 0.8337], ["S", "4a", 0, 0.4619, 0.2236], ["S", "8b", 0.1625, 0.2635, 0.3622], ["S", "8b", 0.17, 0.029, 0.8213]], "relaxed_in": "r²SCAN+rVV10", "starting_structure": "a calculated one from the Alexandria database"}, "values": {"largest_longitudinal_e_C_per_m2": null, "largest_longitudinal_d_pC_per_N": null, "largest_shear_d_pC_per_N": null, "size_of_hydrostatic_d_pC_per_N": null, "largest_longitudinal_g_mV_m_per_N": null, "largest_thickness_coupling_k2_percent": null, "largest_shear_thickness_coupling_k2_percent": null, "largest_clamped_film_e31f_C_per_m2": null, "largest_harvesting_figure_GPa": null, "e_C_per_m2": null, "d_pC_per_N": null}, "ground_state": {"method": "r²SCAN+rVV10", "program": "dft", "energy_above_hull_meV_per_atom": 102, "magnetic_order": "none"}, "notes_on_the_results": {"notes": ["No reliable coefficients were found. The lowest vibration at Γ has a frequency of 16i cm⁻¹, which is within its error of zero, so the calculation can't tell whether the crystal would distort. That vibration's kinetic energy is 49% S and 44% Sb.", "The remaining notes are on the crystal's structure and ground state.", "The crystal's relaxation moved far from the starting structure.", "Another structure of this formula, one from the Materials Project in space group Pmc2_1, whose strongest bonds, judged by their lengths, form chains, lies 82 meV per atom below the crystal."]}, "run_times": {"this_property": ["r²SCAN+rVV10 finite-difference Γ-point phonons with their ground state (20 atoms, 32 k-points): 6.4 min on 16 vCPUs (Intel Xeon).", "r²SCAN DFPT permittivity and Born charges with their ground state (20 atoms, 32 k-points, further k-points of its own for the field's response): 40 s on 16 vCPUs (Intel Xeon).", "Together these used 1.9 vCPU-hours."]}}